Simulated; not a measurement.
{"formula": "YbReSi2O7", "space_group": "C2", "property": "magnetic ground state among collinear orders", "method": {"name": "r²SCAN", "program": "dft", "known_error": "On compounds of Ce, Yb and the actinides in our tests, it told rightly whether a magnet has a net moment or is an antiferromagnet in 29 of 41, and gave moments to 30 of 43 that have no magnetic order. Its competing phases and elements may have used any of our builds. Put on one zero, their energies agreed within 0.13 meV per atom in nine of ten, but about one magnetic run in fifty ended in another state."}, "notes": ["The moments are spins alone, and a site's is that within a sphere whose radius is about 0.4 of its atom's shortest bond. That holds only a third to three quarters of a 4d or 5d ion's spin.", "A label such as O2 counts that element's sites, in the structure's order.", "The values with spin–orbit coupling rest on a further run, with no atom moved and the spins started along c. All the others leave it out.", "r²SCAN binds trivalent Yb too weakly, by about 0.6 eV for each Yb atom beyond its usual error, and divalent YbCl₂ by 0.4, in our tests against measurement. It also puts Yb's filled 4f levels too high, which narrows the gap of a compound of divalent Yb or closes it.", "The ground state's two gaps alone don't show whether spin–orbit coupling has inverted the bands.", "Beside the open 4f shell of trivalent Ce, Eu or Yb, the gap in r²SCAN usually opens at the 4f levels, and was 4 to 8 times too narrow in our tests on five oxides.", "With spin–orbit coupling a gap in r²SCAN is usually too narrow, unless the bands are inverted, so it needn't be nearer the real one than the gap without.", "The magnetic orders were compared without spin–orbit coupling, which is strong on Re, and can change which is lowest."], "caution": "Some of these results are doubtful; see the notes after them.", "structure": {"cell": {"a": 6.786, "b": 8.448, "c": 4.647, "beta": 100.6}, "sites": [["Yb", "2a", 0, 0, 0], ["Re", "2a", 0, 0.6189, 0], ["Si", "4c", 0.2118, 0.2872, 0.4167], ["O", "2b", 0, 0.2245, 0.5], ["O", "4c", 0.1285, 0.7961, 0.2778], ["O", "4c", 0.1924, 0.4522, 0.2381], ["O", "4c", 0.2325, 0.6428, 0.7872]], "relaxed_in": "r²SCAN", "starting_structure": "a calculated one from the Open Quantum Materials Database"}, "values": {"magnetic_order": "antiferromagnetic", "kind_of_order_is_decided_in_this_method": true, "net_moment_μB_per_formula_unit": 0.0, "site_moments_μB": {"Yb": [0.38, -0.38], "Re": [1.3, -1.3], "O2": [0.03, -0.03], "O3": [0.04, -0.04], "O4": [0.05, -0.05]}, "with_spin_orbit": {"sizes_of_spin_moments_μB": {"Yb": 0.34, "Re": 1.25}}, "without_it_on_the_same_k_points": {"sizes_of_spin_moments_μB": {"Yb": 0.38, "Re": 1.3}}, "list_of_orders": [{"order": "the ground state's order (spins opposed in all of the Re–Re pairs at 4.65 Å and none at 5.42 Å)", "energy_meV_per_magnetic_atom": -4.2}, {"order": "spins opposed in all of the Re–Re pairs at 4.65 Å and half at 5.42 Å", "energy_meV_per_magnetic_atom": -2.7}, {"order": "spins opposed in all of the Re–Re pairs at 4.65 Å and all at 5.42 Å", "energy_meV_per_magnetic_atom": -1.5}, {"order": "parallel spins", "energy_meV_per_magnetic_atom": 0}]}, "ground_state": {"method": "r²SCAN", "program": "dft", "energy_above_hull_meV_per_atom": 153}, "notes_on_the_results": {"notes": ["By their coarse meshes of k-points, the list's energies can be several meV off.", "Spins are opposed in all of the Re–Re pairs at 4.65 Å and in none at 5.42 Å. The spins form alternating (001) layers, 4.6 Å apart.", "This is the lowest state found from 12 collinear starts. The list's distances and energies, per Re, are from rougher runs with fewer k-points, on the structure relaxed from parallel spins. With the full k-points, and relaxed only where that promised a gain, this state lies 4.0 meV per Re below parallel spins. Relaxing this order promised next to no gain, so its structure is the one to which the parallel start relaxed. The list leaves out further states, from +1.2 up."]}}